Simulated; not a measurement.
{"formula": "CaLa5N6", "space_group": "C2/m", "property": "pair of antisites", "of": {"defect": "Ca and La on each other's sites", "charge": 0}, "method": {"name": "r²SCAN supercell, relaxed in a fixed cell", "program": "dft", "known_error": "It wasn't checked against measurement; in our tests larger cells changed it by up to 0.52 eV, and may change it by more where the two atoms aren't neighbours or leave their sites."}, "notes": ["Two nearby atoms of unlike elements, from among Ca and La, were exchanged in an antiferromagnetic supercell of 48 atoms that repeats every 9.7 Å, and all atoms were relaxed in the fixed cell.", "An element's sites are numbered in the order in which the structure lists them."], "caution": "The crystal's structure or ground state is in some doubt; see the notes after the results.", "structure": {"cell": {"a": 6.343, "b": 11.305, "c": 6.341, "beta": 107.19}, "sites": [["Ca", "2a", 0, 0, 0], ["La", "2d", 0, 0.5, 0.5], ["La", "4g", 0, 0.3352, 0], ["La", "4h", 0, 0.1632, 0.5], ["N", "4i", 0.2549, 0, 0.7466], ["N", "8j", 0.2451, 0.3295, 0.7468]], "relaxed_in": "r²SCAN", "starting_structure": "a calculated one from the Alexandria database"}, "values": {"energy_to_exchange_two_nearby_atoms_eV": -0.03}, "ground_state": {"method": "r²SCAN", "program": "dft", "energy_above_hull_meV_per_atom": 49, "magnetic_order": "antiferromagnetic", "kind_of_order_is_decided_in_this_method": false}, "notes_on_the_results": {"notes": ["The cheapest pair is Ca–La1 (3.76 Å), whose exchange takes −0.03 eV. Since that is below zero, the crystal is lower with some atoms exchanged than in this order.", "The mean distance to the atoms that were nearest to each site goes from 2.67 to 2.63 Å with La on Ca's site (6 N, which end at 2.53 to 2.81 Å) and from 2.62 to 2.67 Å with Ca on La1's site (6 N, which end at 2.55 to 2.84 Å).", "The swap is set against the supercell relaxed without it, which lies 0.03 eV under the undistorted crystal. A learned potential (PET-OMat) gave DFT its first guesses. It finds the crystal itself ready to distort, as DFT does, so it didn't look for other minima, and one may be lower. Also relaxed: Ca–La2 (3.68 Å), 0.04 eV higher; Ca–La3 (3.67 Å), 0.06 eV higher; Ca–La2 (3.79 Å), 0.11 eV higher.", "The remaining notes are on the crystal's structure and ground state.", "The magnetic order is undecided, since the lowest states are too close to rank with confidence. DFT often gives a metal weak moments that the real one lacks, so this one's may not be real.", "The ground state's Fermi level lies about 0.4 eV below a gap of about 0.4 eV, with 1 hole between them for every 12 atoms."]}, "run_times": {"this_property": ["The learned potential PET-OMat, relaxations of a supercell with an antisite pair (48 atoms, 4 defect positions): 39 s on 16 vCPUs (AMD EPYC).", "r²SCAN relaxation in a fixed cell, 5 runs (48 atoms, 24 k-points, spin-polarised): from 90 s (5 steps) to 4.7 min (10 steps) on 16 vCPUs, summing to 17 min.", "r²SCAN single point, 6 runs (spin-polarised): from 2.8 min (12 atoms, 600 k-points) to 16 min (48 atoms, 150 k-points) on 16 vCPUs, summing to 47 min.", "r²SCAN single point (12 atoms, 96 k-points, spin-polarised): 51 s on 4 vCPUs (Intel Xeon).", "Together these used 17 vCPU-hours.", "Its runs, timed or not, include those on the perfect crystal."]}}